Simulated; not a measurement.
{"formula": "Tb2CuGe6", "space_group": "Amm2", "property": "electric field gradients and quadrupole couplings", "method": {"name": "r²SCAN", "program": "our DFT code", "known_error": "In our tests on 74 crystals, 83 quadrupole couplings of various elements lay typically 10% from the measured ones, and within 25% four times in five, though small ones can be far off."}, "notes": ["The gradients are for atoms at rest. Vzz is the tensor's principal value of largest size. A coupling is the size of eQVzz/h, for the isotope's tabulated quadrupole moment Q (Stone, IAEA, INDC(NDS)-0833, 2021). A site's number counts its element's sites in the structure's order.", "In our tests on five metals of lanthanides with 4f in the core, each relaxed in both codes, our DFT code's and VASP's gradients at atoms other than the lanthanide and Pt differed by up to a quarter, and small ones and their asymmetries by more.", "Any hyperfine field from the 4f moments of Tb is left out.", "The remaining notes are on the crystal's structure and ground state.", "Tb is calculated as trivalent, with its 4f electrons held in the core, so their moment and levels are left out. Its PAW file is pslibrary's, regenerated with an added f projector that was set by agreement with VASP."], "caution": "Some of these results are doubtful; see the notes after them.", "values": {"sites": {"Tb1": {"Vzz_1e21_V_per_m2": null}, "Tb2": {"Vzz_1e21_V_per_m2": null}, "Cu": {"Vzz_1e21_V_per_m2": -1.07, "asymmetry": 0.28, "Vzz_axis": "along c (towards a neighbouring Ge)", "isotope": "63Cu", "quadrupole_coupling_size_MHz": 5.69, "highest_NQR_line_MHz": 2.88}, "Ge1": {"Vzz_1e21_V_per_m2": -9.6, "asymmetry": 0.47, "isotope": "73Ge", "quadrupole_coupling_size_MHz": 45.5, "highest_NQR_line_MHz": 7.44}, "Ge2": {"Vzz_1e21_V_per_m2": 6.77, "asymmetry": 0.91, "isotope": "73Ge", "quadrupole_coupling_size_MHz": 32.1, "highest_NQR_line_MHz": 4.97}, "Ge3": {"Vzz_1e21_V_per_m2": -8.78, "asymmetry": 0.93, "isotope": "73Ge", "quadrupole_coupling_size_MHz": 41.6, "highest_NQR_line_MHz": 6.42}, "Ge4": {"Vzz_1e21_V_per_m2": -6.57, "asymmetry": 0.9, "isotope": "73Ge", "quadrupole_coupling_size_MHz": 31.1, "highest_NQR_line_MHz": 4.83}, "Ge5": {"Vzz_1e21_V_per_m2": 5.82, "asymmetry": 0.63, "isotope": "73Ge", "quadrupole_coupling_size_MHz": 27.6, "highest_NQR_line_MHz": 4.45}, "Ge6": {"Vzz_1e21_V_per_m2": -10.1, "asymmetry": 0.09, "isotope": "73Ge", "quadrupole_coupling_size_MHz": 48.0, "highest_NQR_line_MHz": 7.99}}}, "structure": {"cell": {"a": 4.086, "b": 4.013, "c": 21.344}, "sites": [["Tb", "2a", 0, 0, 0], ["Tb", "2a", 0, 0, 0.3339], ["Cu", "2b", 0.5, 0, 0.5556], ["Ge", "2a", 0, 0, 0.6148], ["Ge", "2a", 0, 0, 0.73], ["Ge", "2b", 0.5, 0, 0.1154], ["Ge", "2b", 0.5, 0, 0.2309], ["Ge", "2b", 0.5, 0, 0.4473], ["Ge", "2b", 0.5, 0, 0.8764]], "relaxed_in": "r²SCAN", "starting_structure": "a calculated one from the Materials Project"}, "ground_state": {"method": "r²SCAN", "program": "our DFT code", "energy_above_hull_meV_per_atom": 56, "magnetic_order_without_4f_moments": "none"}, "notes_on_the_results": {"notes": ["In 10²¹ V/m², Vzz comes out as +4.28 (asymmetry 0.99) at Tb1 and +3.77 (asymmetry 0.38) at Tb2. That isn't given as a value, since the 4f electrons are frozen as a round shell, which leaves out their own gradient.", "By Löwdin's projections, Cu's d orbitals hold 9.67 electrons, and dxy + dx²−y² − (dxz + dyz)/2 − dz² is −0.01, with z along the axis of Vzz. These counts move charge from anions to cations, so they compare only between sites with like neighbours, and to about 0.03 electron. A positive imbalance makes Vzz more positive, but uneven p orbitals, which aren't counted, often outweigh it.", "At Ge1, Ge2, Ge3, Ge4, Ge5 and Ge6, a coarser mesh of k-points may change the gradient by up to a quarter, or by 0.04 × 10²¹ V/m² where it is small.", "Where the asymmetry is near 1, Vzz's sign and axis say little."]}, "run_times": {"this_property": ["Our DFT code, r²SCAN single point with electric field gradients, 2 runs (9 atoms): 27 s (1,404 k-points) and 38 s (2,340 k-points) on 16 vCPUs (AMD EPYC).", "Our DFT code, r²SCAN single point (9 atoms, 560 k-points): 59 s on 4 vCPUs (AMD EPYC).", "Together these used 21 vCPU-minutes."]}}